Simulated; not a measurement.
{"material": "amorphous SiO₂/largely crystalline HfO₂ with an oxide layer of 75% Zr and 25% Na", "family": "dipole layers between amorphous silica and largely crystalline hafnia", "design": {"dopant": "Zr", "codopant": "Na", "share": 25}, "added_cations_1e14_per_cm2": {"Na": 1.81, "Zr": 5.44}, "method": "Learned potentials made this structure. NEP89 quenched the two films, and PET-MAD relaxed them, and then, with every mass set to 25 u, melted the middle of the stack at 5000 K, held it at 3200 K for 4.5 ps, cooled it to 1400 K in 9 ps and then to 100 K, and relaxed it. r²SCAN in our DFT code at 500 eV (PAW, Γ point, dipole correction) then relaxed it for up to 12 steps, towards 0.12 eV/Å. Atoms tagged 0 stayed where the potentials put them, and those tagged 2 moved as one body. The undoped stacks' and crystalline oxides' values were calculated beforehand in our DFT code, with the same PAW files. A threshold shift is the vacuum step of a blank, which is the same stack with a layer of HfO₂, less this stack's.", "check_against_measurements": {"summary": "This method missed its check against measured shifts twice. At first, against the stack with no layer, only three of La, Al, Y, Mg and Sc had the right sign, where four were asked. The blank was brought in after that, and Ti, Ta, Sr and three lanthanides were tried, the last with Y standing in for them in the melt. Differences between layers were then 0.32 V off (root mean square), where 0.25 was allowed and predicting no change gives 0.44. Against the blank, ten of the 11 shifts were too negative, and two of the three measured as positive weren't reproduced. The most negative shift was about twice the largest reported for it, and for the four new elements with negative measured shifts, differences were no better than predicting none. So the check supports a large change's direction, and not its size. Most measured doses are unknown, and two values are inferred from abstracts. The other elements, and the gap, thickness and energy, are unchecked.", "properties": {"threshold shift": {"bar": "missed, with differences between layers 0.32 V off, where 0.25 was allowed and predicting no change gives 0.44, and two of three measured positive shifts not reproduced", "least_change_taken_as_resolved": "0.75 V"}}}, "limits": "There is no silicon channel, gate metal or fixed charge, and the layer was put at the interface by hand. The potentials have no explicit long-range electrostatics. PET-MAD's energies favour large dipoles more than r²SCAN's do, so it probably exaggerates differences between layers. The slab's free faces can set its gap. The melt's height is fixed by an assumed volume for each oxide, which the added thickness mostly repeats.", "zero_of_the_shifts": "The blank only adds HfO₂ to HfO₂, which should shift nothing, yet its vacuum step lies 0.26 ± 0.05 V from that of the stack with no layer, for an unknown cause. So the zero of these shifts is unsure by about that much, and those from the blank were mostly more negative than the measured ones.", "cells": 128, "threshold_shift_V": {"mean": -0.462, "standard_error": 0.076}, "added_thickness_angstrom": {"mean": 2.401, "standard_error": 0.024}, "slab_gap_r2SCAN_plus_HSE06_opening_eV": {"mean": 4.934, "standard_error": 0.059}, "energy_per_cation_from_crystalline_oxide_eV": {"mean": -0.113, "standard_error": 0.033}, "single_cells_shifts_V": [0.86, -0.56, -0.67, -0.31, -1.16, -0.17, -2.47, -1.0, -0.97, -0.48, -0.03, -1.47, -0.28, -1.29, -0.71, -0.62, -1.64, -1.8, 0.75, 0.23, -1.1, -0.06, -1.47, 0.81, -1.5, 0.31, -0.94, -0.63, 0.12, 0.13, 0.78, -1.64, -2.32, -0.21, -0.11, -0.74, -0.68, 0.11, -0.35, -1.13, 0.01, 0.66, 0.33, -0.65, -0.58, -0.19, -0.96, 0.21, 0.01, 0.38, -1.03, -1.35, 0.38, -1.63, 0.24, 0.41, 0.38, -0.82, -0.24, -1.72, 0.57, -1.29, -1.53, -0.42, -1.26, -0.04, 0.37, 0.33, -1.56, -0.07, -0.45, -0.67, 0.68, 0.49, -0.71, -2.01, -1.01, -1.53, -1.53, -1.95, -1.49, -2.67, -0.49, 0.86, -0.56, -1.71, -1.54, 1.47, 0.15, 0.02, -1.26, -0.09, -0.06, -0.17, -0.03, -0.81, -1.43, -1.95, 0.6, -0.52, -0.24, -0.56, 0.69, -0.3, 0.05, -0.61, 0.32, -1.3, 0.59, -0.8, 0.47, -1.5, -0.69, -0.87, 0.43, -0.59, -1.45, 1.76, 0.01, -0.03, -0.22, -0.55, 0.87, 0.05, -1.03, 1.07, 0.81, 0.26], "report": "Means over 128 cells, each ± its standard error. Learned potentials melted, quenched and relaxed them, and r²SCAN relaxed their middles further.\nThreshold shift from the blank: −0.46 ± 0.08 V. Single cells scatter by 0.86 V, with quartiles of −1.11, −0.47 and +0.17 V.\nThat is a dipole of −0.17 ± 0.03 D for each added cation, counted positive where the hafnia's side is positive.\nFrom the stack with no layer, the shift would be −0.20 ± 0.08 V. The check against measurements didn't settle which zero is better.\nFormal ionic charges on the same atoms, with no electronic screening, would give −0.54 ± 0.31 V from the blank.\nIn 4 of the cells, HSE06 at fixed atoms moves the shift by −0.00 ± 0.02 V. That isn't included.\nNo measured shift was compared for Na.\nNo measured shift was compared for Zr.\nNa: effective coordination number 4.3, with Na–O bonds of 2.41 Å. Of its oxygens, 65% also bind Si and 38% Hf. Its depths have a standard deviation of 2.4 Å.\nZr: effective coordination number 5.1, with Zr–O bonds of 2.07 Å. Of its oxygens, 39% also bind Si and 57% Hf. Its depths have a standard deviation of 1.7 Å.\nAgainst the stack with no layer, Si–O–Si bridges change by −2.1 ± 0.2 a cell, and oxygens on just one Si by +4.3 ± 0.4. Against the blank, whose HfO₂ itself opens about two bridges, they change by −0.0 ± 0.2 and +0.2 ± 0.4.\nThickness added to the stack with no layer: +2.40 ± 0.02 Å. The melt was held 2.40 Å taller, by an assumed 33.1 Å³ for each added cation with its oxygen, so this thickness mostly repeats an input.\nGap of the whole slab: 4.93 ± 0.06 eV, against 5.09 in the blank. It is r²SCAN's mean of 3.88 eV, plus the 1.05 eV that HSE06 adds in 4 of the cells.\nIn r²SCAN the highest filled state lies 95% on O, with 31% in the two unmelted outer layers. In r²SCAN the lowest empty state lies 41% on O, 28% on Hf, 26% on Zr, with 39% in the two unmelted outer layers. A state's shares are as our DFT code divides it among the atoms, and another division would give other shares.\nEnergy to take in a cation from Na₂O (space group 225, relaxed in r²SCAN in VASP) and ZrO₂ (space group 14, relaxed in r²SCAN in VASP): −0.11 ± 0.03 eV. It includes what the fast quench leaves in the glass.\nr²SCAN's root mean square force on the melted atoms was 0.19 eV/Å before it relaxed them. The largest force left in a cell has a median of 0.10 eV/Å, and is at most 1.33.", "run_times": ["melt and quench of 2 cells with the learned potential PET-MAD, 64 runs (165 atoms): 2,110 to 6,546 s each on 4 vCPUs (AMD EPYC, Intel Xeon).", "r²SCAN relaxation in our DFT code, 128 runs (165 atoms): 109 to 1,124 s each on 16 vCPUs (AMD EPYC, Intel Xeon).", "HSE06 single point in our DFT code, 4 runs (165 atoms): 453 to 757 s each on 16 vCPUs (AMD EPYC)."]}